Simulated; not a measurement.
{"formula": "Ba4PtO6", "space_group": "R-3c", "property": "surface energy and band edges", "of": {"face": "(1 0 -1 1)", "terminations": ["O, with 2 Ba at 0.15 Å beneath it as cut", "Ba, with O at 0.34 Å beneath it as cut"]}, "method": {"name": "r²SCAN on a slab, with HSE06 for the band edges that are marked so", "program": "dft", "known_error": "In our tests on ten faces, ionisation energies were on average 0.4 eV off in HSE06 and 0.8 in r²SCAN, and up to 1.1 and 1.7 too low (MgO), and seven faces' affinities 0.3 and 0.4 eV off on average, and up to 0.9 and 1.2; the surface energy is untested."}, "notes": ["The band edges are the crystal's own, and leave out the face's states in the gap, which either side may hold.", "The cut breaks 22.7 Ba–O (2.62 to 2.87 Å) and 1.9 Pt–O (2.09 Å) bonds per nm², for the two new faces together.", "The slab's two sides differ, so its energy and stress are their means, and any pair of numbers is in the order of the terminations.", "The slab is bare and stoichiometric. A learned potential (PET-OMat) chose its cut and starting positions, from which r²SCAN relaxed it, with its middle held. A reconstruction may have been missed.", "The values leave out spin–orbit coupling.", "The remaining notes are on the crystal's structure and ground state.", "In our tests on compounds of Rh, Ir, Pd, Pt or Au with oxygen or a halogen, the gap in r²SCAN was typically 30 to 50% narrower than HSE06's, which may itself be too wide."], "caution": "Some of these results are doubtful; see the notes after them.", "values": {"mean_surface_energy_J_per_m2": 1.0, "ionisation_energy_eV": [2.43, 3.38], "electron_affinity_eV": [0.22, 1.17], "ionisation_energy_hse06_eV": [3.14, 4.12], "electron_affinity_hse06_eV": [-0.25, 0.73], "empty_surface_states_below_conduction_bottom_eV": 1.27, "mean_tensile_surface_stress_averaged_over_directions_N_per_m": 0.7, "outer_atoms_move_out_from_slab_middle_A": [{"O": -0.06}, {"Ba": -0.28}]}, "structure": {"cell": {"a": 10.244, "c": 12.706}, "sites": [["Ba", "6a", 0, 0, 0.25], ["Ba", "18e", 0.3689, 0, 0.25], ["Pt", "6b", 0, 0, 0], ["O", "36f", 0.0217, 0.1769, 0.4057]], "relaxed_in": "r²SCAN", "starting_structure": "a measured one from the Crystallography Open Database", "slab": {"atoms": 66, "thickness_A": 21.8, "surface_cell": {"a": 7.27, "b": 7.27, "gamma": 90.5}}}, "ground_state": {"method": "r²SCAN", "program": "dft", "energy_above_hull_meV_per_atom": 0, "magnetic_order": "none"}, "notes_on_the_results": {"notes": ["The lowest of the face's empty states lies only 1.49 eV under the lower of the two vacuum levels. If it's on that side, it may reach well outside the face."]}, "run_times": {"this_property": ["The learned potential PET-OMat, first guess at the structure, which DFT may not use (22 atoms): 7 s on 4 vCPUs (Intel Xeon).", "The learned potential PET-OMat, screening and relaxations of candidate slabs, 3 runs (at most 128 atoms): from 2.1 min (1 face) to 8.4 min (12 faces) on 16 vCPUs (AMD EPYC), summing to 13 min.", "r²SCAN relaxation in a fixed cell (44 atoms, 6 k-points, cell with vacuum, 4 steps): 14 s on 16 vCPUs (AMD EPYC).", "r²SCAN single point (44 atoms, 6 k-points, cell with vacuum): 10 s on 16 vCPUs (AMD EPYC).", "r²SCAN single point, 2 runs (22 atoms): 10 s (30 k-points) and 27 s (84 k-points) on 4 vCPUs (AMD EPYC).", "r²SCAN relaxation in a fixed cell, 8 runs (cell with vacuum): from 16 s (66 atoms, 6 k-points, 6 steps) to 2.9 min (88 atoms, 6 k-points, 13 steps) on 16 vCPUs, summing to 11 min.", "r²SCAN single point, 14 runs: from 14 s (44 atoms, 9 k-points, cell with vacuum) to 2.9 min (66 atoms, 12 k-points, cell with vacuum) on 16 vCPUs, summing to 13 min.", "r²SCAN single point, 4 runs: from 15 s (22 atoms, 80 k-points) to 30 s (22 atoms, 30 k-points) on 4 vCPUs, summing to 89 s.", "r²SCAN single point with band energies, 4 runs (66 atoms, cell with vacuum): from 66 s (6 k-points, bands at 17 k-points) to 2.8 min (16 k-points, bands at 20 k-points) on 16 vCPUs (Intel Xeon), summing to 7.4 min.", "r²SCAN single point with band energies, 2 runs (22 atoms, bands at 1 k-point): 16 s (3×3×3 k-mesh) and 20 s (32 k-points) on 4 vCPUs (Intel Xeon).", "HSE06 single point with band energies (22 atoms, 32 k-points, bands at 2 k-points): 28 s on 16 vCPUs (AMD EPYC).", "HSE06 single point, 4 runs (44 atoms, cell with vacuum): from 1.8 min (4 k-points) to 3.6 min (6 k-points) on 16 vCPUs (Intel Xeon), summing to 10 min.", "Together these used 15 vCPU-hours.", "These runs were for 5 cuts of its faces together."]}}